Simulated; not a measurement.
{"material": "amorphous Ga₂O₃ on SiGe", "family": "amorphous insulators on silicon, germanium and other cubic channels", "design": {"channel": "SiGe", "host": "Ga", "guest": null, "share": 0.3, "nitrogen": 0}, "what": "one periodic stack of amorphous Ga₂O₃ and SiGe(001), with two interfaces", "formula": "Ga58Ge44O103Si44", "method": "A stack is periodic, with two abrupt interfaces on SiGe(001), and has no native oxide, interlayer, hydrogen or fixed charge. The insulator has just enough extra anions to take the electrons of the faces' cut bonds. The channel is an unstrained, ordered cell of eight atoms, and not a random alloy. The insulator was melted and quenched between the faces by the learned potential PET-MAD, with every mass set to 25 u, under restraints that keep the channel whole, its back bonds free of anions, the anions apart and the film unpolarised. Then r²SCAN relaxed it for up to about eight steps at one k-point, with the channel's inner planes held, and lined up the two sides by the potentials at their atoms. The insulator's edges are medians over 6 cells of the glass alone, which PET-MAD quenched and r²SCAN relaxed. They are from PBE0 with 1/ε∞ of exact exchange, in one snapshot of PET-MAD's zero-point and 300 K vibrations. The channel's edges are HSE06's at r²SCAN's lattice, with the valence edge raised as spin–orbit coupling raises r²SCAN's. The code is our DFT code, but for the channel's lattice and spin–orbit shift and the glass's ε∞, which are VASP's.", "check_against_measurements": {"summary": "This method failed its check, against internal photoemission from one group on 12 channels and photoemission from seven groups on silicon. Between channels, a change in the insulator's conduction edge over the channel's valence edge was 0.68 eV off (root mean square), where 0.5 was allowed and predicting no change gives 0.70. A change of insulator was 0.69 eV off for electrons, against 0.64, and 0.87 for holes, against 0.92. Without silica, both were about twice as far off as predicting no change. Against internal photoemission, the conduction edges of insulators other than silica lay 0.5 eV too low on silicon, on average, and 0.5 eV too high on germanium. Barriers for holes were 0.7 eV too high on average, and Al₂O₃'s and HfO₂'s on silicon 0.9 to 2.3 eV too high. Nine of the alloy channels weren't compared, SiGe among them. The channel's gap, which the barrier for electrons subtracts, is unchecked, as are the density, the permittivity and the bonds.", "properties": {}}, "caveats": ["The potential feels no long-range field, and it sets where the ions near the interface end up, and so the interface's dipole. Melting eight pairs again in r²SCAN moved their mean barriers by up to 0.7 eV, and the standard errors leave that out.", "A stack has a gap if r²SCAN gives it over 0.3 eV at its one k-point. The others are averaged in, and the mean is unsound if they are the majority.", "By our own rule, a cell is partly crystallised if its cations' strongest Bragg peak is over half a perfect crystal's. Glassy ones have 0.15 to 0.4 of it, and some lie between.", "The hybrid's gaps of these glasses can miss those of real films by about 2 eV either way. Silica's is 9.9 eV against a measured 8.9 (Afanas'ev and Stesmans, 2000)."], "this_stack": {"electron_barrier_ev": null, "hole_barrier_ev": null, "r2scan_gap_at_one_k_point_ev": 0.26}, "mean_of_all_stacks": {"electron_barrier_ev": null, "hole_barrier_ev": null, "percent_with_a_gap": 20.0}, "partly_crystallised": false, "strongest_bragg_peak_of_the_cations": 0.238, "mean_atom_of_the_channel_faces": {"bonds_to_insulator_anions": 2.125, "bonds_to_insulator_cations": 0.0, "bonds_along_the_face": 0.0, "share_with_under_four_bonds": 0.062}, "largest_force_left_ev_angstrom": 0.24, "quench_ps": 14.4, "structure_from_learned_potential": {"lattice_angstrom": [[11.106, 0.0, 0.0], [0.0, 11.106, 0.0], [0.0, 0.0, 33.226]], "sites_fractional": [["Si", 0.0221, 0.0214, 0.4202], ["Ge", 0.2312, 0.2336, 0.4087], ["Si", 0.0212, 0.4883, 0.4206], ["Ge", 0.2775, 0.7834, 0.4166], ["Si", 0.5165, 0.0037, 0.4305], ["Ge", 0.7197, 0.2326, 0.4206], ["Si", 0.5168, 0.5284, 0.4321], ["Ge", 0.7323, 0.7125, 0.4158], ["Si", 0.125, 0.3816, 0.3705], ["Ge", 0.3973, 0.1183, 0.379], ["Si", 0.1235, 0.884, 0.3768], ["Ge", 0.3899, 0.6237, 0.3782], ["Si", 0.6125, 0.384, 0.3785], ["Ge", 0.8797, 0.1308, 0.38], ["Si", 0.6165, 0.8724, 0.3812], ["Ge", 0.8917, 0.6129, 0.3779], ["Si", 0.9992, 0.2503, 0.3341], ["Ge", 0.2538, 0.005, 0.3354], ["Si", 0.0055, 0.7507, 0.3361], ["Ge", 0.2555, 0.5079, 0.3335], ["Si", 0.5056, 0.2535, 0.3352], ["Ge", 0.7488, 0.9992, 0.3382], ["Si", 0.5047, 0.7525, 0.3349], ["Ge", 0.7489, 0.4976, 0.336], ["Si", 0.1223, 0.125, 0.2925], ["Ge", 0.3778, 0.375, 0.2925], ["Si", 0.1223, 0.625, 0.2925], ["Ge", 0.3778, 0.875, 0.2925], ["Si", 0.6223, 0.125, 0.2925], ["Ge", 0.8778, 0.375, 0.2925], ["Si", 0.6223, 0.625, 0.2925], ["Ge", 0.8778, 0.875, 0.2925], ["Si", 0.0027, 0.0, 0.2507], ["Ge", 0.2472, 0.25, 0.2507], ["Si", 0.0027, 0.5, 0.2507], ["Ge", 0.2472, 0.75, 0.2507], ["Si", 0.5027, 0.0, 0.2507], ["Ge", 0.7472, 0.25, 0.2507], ["Si", 0.5027, 0.5, 0.2507], ["Ge", 0.7472, 0.75, 0.2507], ["Si", 0.1223, 0.375, 0.2089], ["Ge", 0.3778, 0.125, 0.2089], ["Si", 0.1223, 0.875, 0.2089], ["Ge", 0.3778, 0.625, 0.2089], ["Si", 0.6223, 0.375, 0.2089], ["Ge", 0.8778, 0.125, 0.2089], ["Si", 0.6223, 0.875, 0.2089], ["Ge", 0.8778, 0.625, 0.2089], ["Si", 0.0027, 0.25, 0.1671], ["Ge", 0.2472, 0.0, 0.1671], ["Si", 0.0027, 0.75, 0.1671], ["Ge", 0.2472, 0.5, 0.1671], ["Si", 0.5027, 0.25, 0.1671], ["Ge", 0.7472, 0.0, 0.1671], ["Si", 0.5027, 0.75, 0.1671], ["Ge", 0.7472, 0.5, 0.1671], ["Si", 0.1223, 0.125, 0.1253], ["Ge", 0.3778, 0.375, 0.1253], ["Si", 0.1223, 0.625, 0.1253], ["Ge", 0.3778, 0.875, 0.1253], ["Si", 0.6223, 0.125, 0.1253], ["Ge", 0.8778, 0.375, 0.1253], ["Si", 0.6223, 0.625, 0.1253], ["Ge", 0.8778, 0.875, 0.1253], ["Si", 0.0092, 0.9989, 0.0829], ["Ge", 0.2536, 0.244, 0.0842], ["Si", 0.0017, 0.5019, 0.083], ["Ge", 0.2468, 0.7512, 0.0821], ["Si", 0.5051, 1.0, 0.0824], ["Ge", 0.7512, 0.2454, 0.0812], ["Si", 0.5086, 0.4924, 0.0845], ["Ge", 0.7474, 0.7495, 0.0838], ["Si", 0.1221, 0.3694, 0.0441], ["Ge", 0.3999, 0.1417, 0.0411], ["Si", 0.1278, 0.8787, 0.0381], ["Ge", 0.3932, 0.6295, 0.045], ["Si", 0.6186, 0.366, 0.04], ["Ge", 0.8959, 0.1289, 0.0397], ["Si", 0.6268, 0.874, 0.0405], ["Ge", 0.8793, 0.6296, 0.042], ["Si", 0.0429, 0.2299, 0.9962], ["Ge", 0.2593, 0.0247, 0.9998], ["Si", 0.9791, 0.772, 0.9992], ["Ge", 0.2705, 0.4842, 0.01], ["Si", 0.4936, 0.3063, 0.9829], ["Ge", 0.7791, 0.9847, 0.0012], ["Si", 0.5315, 0.7246, 0.9998], ["Ge", 0.7371, 0.5128, 0.0009], ["O", 0.7978, 0.3088, 0.6529], ["O", 0.3197, 0.6394, 0.7485], ["O", 0.2458, 0.2475, 0.8073], ["Ga", 0.9577, 0.5625, 0.8424], ["Ga", 0.9893, 0.1259, 0.7722], ["O", 0.3702, 0.208, 0.6069], ["O", 0.2676, 0.378, 0.6778], ["O", 0.5566, 0.9413, 0.5741], ["Ga", 0.7543, 0.5796, 0.7097], ["O", 0.106, 0.6336, 0.5471], ["Ga", 0.5369, 0.2332, 0.5976], ["Ga", 0.3015, 0.0951, 0.6424], ["O", 0.6635, 0.5696, 0.4399], ["O", 0.1604, 0.6219, 0.6911], ["Ga", 0.6641, 0.486, 0.8261], ["O", 0.4461, 0.046, 0.6693], ["Ga", 0.2206, 0.2575, 0.7136], ["Ga", 0.1782, 0.0083, 0.5655], ["O", 0.8045, 0.5906, 0.8239], ["Ga", 0.3656, 0.8514, 0.9275], ["O", 0.3764, 0.7787, 0.6681], ["O", 0.7661, 0.3489, 0.8058], ["O", 0.6182, 0.6693, 0.5352], ["Ga", 0.8734, 0.9676, 0.5734], ["O", 0.636, 0.1974, 0.7259], ["O", 0.6377, 0.8802, 0.8125], ["O", 0.1441, 0.1316, 0.9839], ["O", 0.5941, 0.1891, 0.5431], ["Ga", 0.8584, 0.87, 0.4899], ["Ga", 0.9947, 0.2461, 0.5669], ["O", 0.3886, 0.7967, 0.5299], ["O", 0.3727, 0.2259, 0.7414], ["O", 0.9545, 0.9522, 0.456], ["O", 0.6597, 0.4459, 0.8798], ["O", 0.1049, 0.9328, 0.8305], ["Ga", 0.7883, 0.3951, 0.9108], ["Ga", 0.4794, 0.1712, 0.7047], ["Ga", 0.1162, 0.3469, 0.7894], ["O", 0.9964, 0.5458, 0.6186], ["Ga", 0.2119, 0.7477, 0.725], ["O", 0.1451, 0.1615, 0.5801], ["O", 0.5087, 0.2975, 0.6664], ["Ga", 0.3975, 0.4126, 0.6407], ["Ga", 0.6642, 0.3152, 0.6823], ["O", 0.5813, 0.3894, 0.9542], ["Ga", 0.8987, 0.1708, 0.6426], ["O", 0.2403, 0.0233, 0.5129], ["O", 0.0239, 0.2057, 0.5081], ["O", 0.4127, 0.5575, 0.8941], ["O", 0.5492, 0.0756, 0.8877], ["O", 0.4599, 0.6406, 0.4578], ["O", 0.0383, 0.6899, 0.9647], ["O", 0.7585, 0.7558, 0.4674], ["O", 0.465, 0.8219, 0.8811], ["Ga", 0.1823, 0.1819, 0.4947], ["O", 0.629, 0.4521, 0.5212], ["Ga", 0.8535, 0.239, 0.8362], ["O", 0.6862, 0.6383, 0.6612], ["O", 0.3632, 0.3767, 0.9855], ["O", 0.2407, 0.4169, 0.7535], ["O", 0.8828, 0.8706, 0.9821], ["O", 0.7267, 0.0689, 0.9604], ["Ga", 0.115, 0.6632, 0.9188], ["O", 0.2217, 0.7893, 0.9084], ["O", 0.2698, 0.9588, 0.6097], ["Ga", 0.5258, 0.7823, 0.5624], ["O", 0.3733, 0.5184, 0.5253], ["Ga", 0.3517, 0.6618, 0.4982], ["Ga", 0.5103, 0.6847, 0.6546], ["Ga", 0.3635, 0.379, 0.4916], ["O", 0.5353, 0.379, 0.7955], ["O", 0.8698, 0.5207, 0.4974], ["Ga", 0.5787, 0.9268, 0.8628], ["Ga", 0.5251, 0.5286, 0.5595], ["O", 0.8553, 0.8181, 0.5986], ["O", 0.8342, 0.1058, 0.7995], ["O", 0.3787, 0.9124, 0.4346], ["Ga", 0.0171, 0.7623, 0.5733], ["O", 0.0482, 0.6852, 0.8672], ["Ga", 0.5165, 0.4343, 0.9068], ["Ga", 0.0025, 0.9334, 0.6946], ["O", 0.1012, 0.3781, 0.5544], ["O", 0.4737, 0.1821, 0.9592], ["O", 0.4465, 0.7653, 0.964], ["Ga", 0.3479, 0.9133, 0.4912], ["Ga", 0.1768, 0.8084, 0.8549], ["Ga", 0.4403, 0.6693, 0.8531], ["O", 0.9381, 0.7578, 0.5202], ["Ga", 0.1921, 0.1729, 0.8527], ["O", 0.3281, 0.9913, 0.9524], ["O", 0.1953, 0.1286, 0.6808], ["O", 0.1666, 0.3101, 0.8827], ["O", 0.5194, 0.4012, 0.5966], ["Ga", 0.7159, 0.5902, 0.4976], ["O", 0.1597, 0.8734, 0.6921], ["Ga", 0.249, 0.2957, 0.5756], ["Ga", 0.4067, 0.1499, 0.9095], ["O", 0.6335, 0.6308, 0.9847], ["Ga", 0.9181, 0.3354, 0.491], ["O", 0.0837, 0.5766, 0.4539], ["O", 0.3175, 0.4766, 0.8246], ["Ga", 0.0234, 0.8549, 0.7898], ["Ga", 0.1277, 0.5119, 0.5851], ["Ga", 0.2252, 0.5947, 0.7945], ["Ga", 0.7173, 0.7229, 0.7985], ["Ga", 0.006, 0.6158, 0.5012], ["O", 0.8167, 0.4693, 0.9574], ["Ga", 0.3702, 0.3485, 0.7868], ["O", 0.7745, 0.9706, 0.5262], ["O", 0.763, 0.2718, 0.4722], ["O", 0.9314, 0.4358, 0.8814], ["O", 0.2922, 0.075, 0.8784], ["O", 0.8667, 0.826, 0.8044], ["Ga", 0.6122, 0.0275, 0.5286], ["Ga", 0.0581, 0.384, 0.9154], ["Ga", 0.7865, 0.96, 0.8203], ["O", 0.4361, 0.5418, 0.6745], ["Ga", 0.2923, 0.521, 0.7069], ["O", 0.1111, 0.7452, 0.6206], ["Ga", 0.2879, 0.4347, 0.8784], ["O", 0.852, 0.3215, 0.544], ["Ga", 0.6566, 0.3173, 0.7642], ["O", 0.0069, 0.2925, 0.6279], ["O", 0.0088, 0.9757, 0.7506], ["O", 0.9967, 0.2967, 0.9559], ["Ga", 0.2414, 0.8242, 0.643], ["O", 0.4747, 0.4022, 0.4526], ["O", 0.1727, 0.508, 0.9183], ["O", 0.5116, 0.9867, 0.4845], ["O", 0.7144, 0.6896, 0.746], ["O", 0.4088, 0.3165, 0.89], ["O", 0.6424, 0.134, 0.6237], ["O", 0.9033, 0.0478, 0.6765], ["O", 0.9078, 0.5355, 0.6894], ["O", 0.2922, 0.713, 0.8306], ["O", 0.2754, 0.4464, 0.6009], ["O", 0.9186, 0.7863, 0.6795], ["O", 0.8878, 0.1201, 0.5897], ["Ga", 0.0203, 0.6537, 0.6635], ["O", 0.3171, 0.2588, 0.5259], ["O", 0.0202, 0.218, 0.8228], ["O", 0.1155, 0.732, 0.7713], ["Ga", 0.6987, 0.3043, 0.5238], ["O", 0.7942, 0.2314, 0.889], ["O", 0.9665, 0.3671, 0.4397], ["Ga", 0.7079, 0.0961, 0.9084], ["O", 0.6924, 0.4274, 0.7226], ["O", 0.0367, 0.9272, 0.5622], ["Ga", 0.9241, 0.4221, 0.6484], ["O", 0.625, 0.8502, 0.6499], ["O", 0.0747, 0.5002, 0.8075], ["O", 0.2453, 0.7659, 0.4707], ["O", 0.5779, 0.6338, 0.824], ["Ga", 0.5692, 0.9923, 0.6331], ["O", 0.132, 0.1157, 0.4351], ["O", 0.2437, 0.302, 0.4581], ["O", 0.6258, 0.1068, 0.4341], ["O", 0.7486, 0.9681, 0.8747], ["O", 0.0657, 0.2502, 0.745], ["Ga", 0.7753, 0.7807, 0.6477], ["O", 0.4889, 0.6597, 0.5979]]}, "structure_after_r2scan": {"lattice_angstrom": [[11.106, 0.0, 0.0], [0.0, 11.106, 0.0], [0.0, 0.0, 33.226]], "sites_fractional": [["Si", 0.0112, 0.0193, 0.419], ["Ge", 0.2215, 0.2348, 0.4071], ["Si", 0.0091, 0.4863, 0.42], ["Ge", 0.2677, 0.7852, 0.4144], ["Si", 0.5061, 0.0027, 0.4286], ["Ge", 0.7081, 0.2293, 0.4188], ["Si", 0.5036, 0.5268, 0.4293], ["Ge", 0.7217, 0.7131, 0.4149], ["Si", 0.1171, 0.3822, 0.3701], ["Ge", 0.3896, 0.1226, 0.3795], ["Si", 0.1143, 0.8832, 0.3759], ["Ge", 0.382, 0.6255, 0.378], ["Si", 0.6043, 0.3829, 0.3788], ["Ge", 0.8718, 0.1323, 0.3799], ["Si", 0.6088, 0.87, 0.3807], ["Ge", 0.883, 0.6146, 0.3783], ["Si", 0.9948, 0.2485, 0.3334], ["Ge", 0.2505, 0.0033, 0.3353], ["Si", 0.0003, 0.7476, 0.3353], ["Ge", 0.2525, 0.505, 0.3332], ["Si", 0.5022, 0.2519, 0.3346], ["Ge", 0.7453, 0.9963, 0.3377], ["Si", 0.4999, 0.75, 0.3342], ["Ge", 0.7443, 0.4938, 0.3358], ["Si", 0.1223, 0.125, 0.2925], ["Ge", 0.3778, 0.375, 0.2925], ["Si", 0.1223, 0.625, 0.2925], ["Ge", 0.3778, 0.875, 0.2925], ["Si", 0.6223, 0.125, 0.2925], ["Ge", 0.8778, 0.375, 0.2925], ["Si", 0.6223, 0.625, 0.2925], ["Ge", 0.8778, 0.875, 0.2925], ["Si", 0.0027, 0.0, 0.2507], ["Ge", 0.2472, 0.25, 0.2507], ["Si", 0.0027, 0.5, 0.2507], ["Ge", 0.2472, 0.75, 0.2507], ["Si", 0.5027, 0.0, 0.2507], ["Ge", 0.7472, 0.25, 0.2507], ["Si", 0.5027, 0.5, 0.2507], ["Ge", 0.7472, 0.75, 0.2507], ["Si", 0.1223, 0.375, 0.2089], ["Ge", 0.3778, 0.125, 0.2089], ["Si", 0.1223, 0.875, 0.2089], ["Ge", 0.3778, 0.625, 0.2089], ["Si", 0.6223, 0.375, 0.2089], ["Ge", 0.8778, 0.125, 0.2089], ["Si", 0.6223, 0.875, 0.2089], ["Ge", 0.8778, 0.625, 0.2089], ["Si", 0.0027, 0.25, 0.1671], ["Ge", 0.2472, 0.0, 0.1671], ["Si", 0.0027, 0.75, 0.1671], ["Ge", 0.2472, 0.5, 0.1671], ["Si", 0.5027, 0.25, 0.1671], ["Ge", 0.7472, 0.0, 0.1671], ["Si", 0.5027, 0.75, 0.1671], ["Ge", 0.7472, 0.5, 0.1671], ["Si", 0.1223, 0.125, 0.1253], ["Ge", 0.3778, 0.375, 0.1253], ["Si", 0.1223, 0.625, 0.1253], ["Ge", 0.3778, 0.875, 0.1253], ["Si", 0.6223, 0.125, 0.1253], ["Ge", 0.8778, 0.375, 0.1253], ["Si", 0.6223, 0.625, 0.1253], ["Ge", 0.8778, 0.875, 0.1253], ["Si", 0.0079, 0.9997, 0.0828], ["Ge", 0.2536, 0.2429, 0.0839], ["Si", 0.002, 0.5014, 0.0828], ["Ge", 0.2456, 0.7519, 0.0827], ["Si", 0.5021, 0.0015, 0.0821], ["Ge", 0.7508, 0.2465, 0.081], ["Si", 0.5085, 0.4915, 0.0839], ["Ge", 0.7461, 0.7505, 0.0836], ["Si", 0.1187, 0.3665, 0.0424], ["Ge", 0.4007, 0.1447, 0.0394], ["Si", 0.1275, 0.8791, 0.0381], ["Ge", 0.3908, 0.6319, 0.0449], ["Si", 0.624, 0.3703, 0.0381], ["Ge", 0.8907, 0.1259, 0.039], ["Si", 0.6246, 0.8756, 0.0396], ["Ge", 0.8803, 0.6311, 0.0421], ["Si", 0.0354, 0.2261, 0.9957], ["Ge", 0.2547, 0.0268, 0.0007], ["Si", 0.9811, 0.7718, 0.0004], ["Ge", 0.2853, 0.469, 0.0143], ["Si", 0.5023, 0.2952, 0.9838], ["Ge", 0.7783, 0.9805, 0.9991], ["Si", 0.5283, 0.7267, 0.9997], ["Ge", 0.7384, 0.5193, 0.0005], ["O", 0.7786, 0.3083, 0.6563], ["O", 0.2793, 0.6385, 0.7481], ["O", 0.1935, 0.2277, 0.8033], ["Ga", 0.938, 0.561, 0.8447], ["Ga", 0.9278, 0.1425, 0.7574], ["O", 0.3403, 0.2126, 0.6029], ["O", 0.2197, 0.3808, 0.6765], ["O", 0.5435, 0.946, 0.5752], ["Ga", 0.7087, 0.5819, 0.7057], ["O", 0.0841, 0.6363, 0.5469], ["Ga", 0.5009, 0.2445, 0.5896], ["Ga", 0.2739, 0.0947, 0.6363], ["O", 0.652, 0.5714, 0.4384], ["O", 0.1151, 0.6233, 0.6935], ["Ga", 0.6551, 0.5007, 0.8276], ["O", 0.4163, 0.0521, 0.6647], ["Ga", 0.1705, 0.247, 0.7053], ["Ga", 0.1507, 0.0099, 0.5617], ["O", 0.7873, 0.606, 0.8271], ["Ga", 0.3515, 0.8454, 0.9275], ["O", 0.3685, 0.8017, 0.6581], ["O", 0.7162, 0.3671, 0.7991], ["O", 0.6016, 0.6728, 0.5344], ["Ga", 0.8488, 0.9668, 0.5741], ["O", 0.5957, 0.1976, 0.7205], ["O", 0.6042, 0.8768, 0.81], ["O", 0.1422, 0.134, 0.983], ["O", 0.5714, 0.19, 0.5403], ["Ga", 0.8429, 0.873, 0.4886], ["Ga", 0.9672, 0.2447, 0.567], ["O", 0.3737, 0.8009, 0.5281], ["O", 0.3126, 0.2089, 0.7356], ["O", 0.9447, 0.9541, 0.4562], ["O", 0.6341, 0.4482, 0.8785], ["O", 0.0886, 0.933, 0.8365], ["Ga", 0.7529, 0.39, 0.913], ["Ga", 0.4369, 0.174, 0.7029], ["Ga", 0.0713, 0.3429, 0.7863], ["O", 0.9703, 0.5506, 0.617], ["Ga", 0.1615, 0.7445, 0.73], ["O", 0.1177, 0.1621, 0.5785], ["O", 0.4586, 0.3096, 0.669], ["Ga", 0.3564, 0.4116, 0.64], ["Ga", 0.6245, 0.2966, 0.6728], ["O", 0.5881, 0.3654, 0.9478], ["Ga", 0.8854, 0.1764, 0.6471], ["O", 0.2199, 0.0253, 0.5106], ["O", 0.0029, 0.2052, 0.5071], ["O", 0.3898, 0.5418, 0.8935], ["O", 0.5302, 0.0609, 0.8902], ["O", 0.4526, 0.6386, 0.4585], ["O", 0.0418, 0.6831, 0.9677], ["O", 0.7409, 0.7595, 0.4668], ["O", 0.4481, 0.81, 0.8808], ["Ga", 0.1589, 0.1813, 0.4906], ["O", 0.6102, 0.4545, 0.5202], ["Ga", 0.7987, 0.2486, 0.8283], ["O", 0.6408, 0.6747, 0.6616], ["O", 0.3797, 0.3839, 0.9824], ["O", 0.2051, 0.4217, 0.7553], ["O", 0.8833, 0.8658, 0.9814], ["O", 0.7384, 0.0651, 0.9563], ["Ga", 0.1041, 0.6497, 0.92], ["O", 0.212, 0.7751, 0.9082], ["O", 0.2399, 0.9576, 0.6058], ["Ga", 0.5078, 0.7863, 0.561], ["O", 0.3519, 0.5207, 0.5237], ["Ga", 0.3387, 0.6644, 0.4958], ["Ga", 0.4694, 0.6763, 0.6512], ["Ga", 0.3428, 0.3821, 0.4891], ["O", 0.4801, 0.3483, 0.788], ["O", 0.8509, 0.5198, 0.4975], ["Ga", 0.5574, 0.9191, 0.8623], ["Ga", 0.503, 0.5318, 0.5567], ["O", 0.8336, 0.8144, 0.5979], ["O", 0.775, 0.1169, 0.7902], ["O", 0.3649, 0.9157, 0.4329], ["Ga", 0.9928, 0.7636, 0.572], ["O", 0.0291, 0.6803, 0.87], ["Ga", 0.4928, 0.4179, 0.9064], ["Ga", 0.9856, 0.9448, 0.6979], ["O", 0.0703, 0.38, 0.5526], ["O", 0.4752, 0.1715, 0.9598], ["O", 0.4413, 0.77, 0.9644], ["Ga", 0.3292, 0.9154, 0.4889], ["Ga", 0.1563, 0.7958, 0.8552], ["Ga", 0.4184, 0.6584, 0.8544], ["O", 0.9176, 0.757, 0.5188], ["Ga", 0.1838, 0.1517, 0.8513], ["O", 0.3156, 0.9918, 0.9502], ["O", 0.1529, 0.1219, 0.6706], ["O", 0.1335, 0.2851, 0.8797], ["O", 0.4903, 0.4089, 0.5955], ["Ga", 0.6972, 0.5942, 0.4959], ["O", 0.1395, 0.8726, 0.6939], ["Ga", 0.2181, 0.2982, 0.5713], ["Ga", 0.3894, 0.1303, 0.914], ["O", 0.6275, 0.6307, 0.9838], ["Ga", 0.8992, 0.3358, 0.4902], ["O", 0.0708, 0.5721, 0.4547], ["O", 0.2867, 0.4497, 0.8257], ["Ga", 0.9977, 0.8748, 0.7944], ["Ga", 0.0988, 0.5126, 0.5836], ["Ga", 0.2064, 0.5715, 0.7958], ["Ga", 0.6965, 0.7293, 0.7977], ["Ga", 0.9872, 0.6154, 0.5001], ["O", 0.8098, 0.4755, 0.955], ["Ga", 0.3222, 0.3232, 0.7829], ["O", 0.7563, 0.9729, 0.5258], ["O", 0.7463, 0.2722, 0.4709], ["O", 0.9011, 0.4306, 0.8803], ["O", 0.291, 0.0612, 0.8749], ["O", 0.8363, 0.8422, 0.8004], ["Ga", 0.5947, 0.0278, 0.5267], ["Ga", 0.0263, 0.3669, 0.9118], ["Ga", 0.7452, 0.9716, 0.8133], ["O", 0.3832, 0.5484, 0.6717], ["Ga", 0.2464, 0.5194, 0.7073], ["O", 0.085, 0.7516, 0.6209], ["Ga", 0.261, 0.4141, 0.8791], ["O", 0.8276, 0.3147, 0.5437], ["Ga", 0.6071, 0.331, 0.7561], ["O", 0.9821, 0.3005, 0.6266], ["O", 0.9915, 0.9888, 0.7536], ["O", 0.9782, 0.2847, 0.9554], ["Ga", 0.2166, 0.8298, 0.6429], ["O", 0.4569, 0.4021, 0.4512], ["O", 0.1454, 0.4889, 0.9151], ["O", 0.4944, 0.9884, 0.4834], ["O", 0.6892, 0.6761, 0.7477], ["O", 0.3797, 0.3004, 0.8944], ["O", 0.6031, 0.1704, 0.6248], ["O", 0.8968, 0.0844, 0.6921], ["O", 0.8605, 0.5526, 0.6824], ["O", 0.2692, 0.6947, 0.8309], ["O", 0.2449, 0.4453, 0.5989], ["O", 0.8988, 0.8044, 0.6793], ["O", 0.8681, 0.1133, 0.5959], ["Ga", 0.9872, 0.6643, 0.6612], ["O", 0.2945, 0.2622, 0.5237], ["O", 0.9518, 0.2401, 0.8077], ["O", 0.0775, 0.7436, 0.7765], ["Ga", 0.6771, 0.3058, 0.5206], ["O", 0.7576, 0.2324, 0.8831], ["O", 0.9503, 0.3668, 0.4392], ["Ga", 0.6913, 0.0908, 0.9062], ["O", 0.6436, 0.4296, 0.7123], ["O", 0.0097, 0.9287, 0.5601], ["Ga", 0.8935, 0.4286, 0.6463], ["O", 0.669, 0.9355, 0.6567], ["O", 0.0471, 0.4988, 0.8075], ["O", 0.2325, 0.7677, 0.4686], ["O", 0.5524, 0.6303, 0.8221], ["Ga", 0.552, 0.0127, 0.6324], ["O", 0.1228, 0.1134, 0.4343], ["O", 0.2233, 0.3056, 0.4563], ["O", 0.6204, 0.1002, 0.4347], ["O", 0.7269, 0.9695, 0.869], ["O", 0.028, 0.2638, 0.736], ["Ga", 0.7529, 0.8023, 0.649], ["O", 0.4667, 0.6605, 0.5949]]}, "definitions": "The barrier for holes is the channel's valence edge less the insulator's, and that for electrons is the insulator's conduction edge less the channel's. By our own rule, the glass's valence edge passes over one filled level for every 20 anions, which in oxides usually puts it 0.2 to 0.7 eV under the highest, and with nitrogen can put it further. Its conduction edge passes over up to as many empty levels that are spread over fewer than ten atoms.", "notes_on_the_results": {"why_null": "Most of this design's stacks have no gap, so charge can cross their interfaces and pin the line-up. The mean barriers are left null, as are those of each stack with no gap."}, "run_times": ["r²SCAN and HSE06 on the channel's crystal in our DFT code (8 atoms): 40 s on 16 vCPUs (AMD EPYC).", "melt, quench and vibrations of the glass with PET-MAD, 6 runs (125 atoms): 2,142 to 2,286 s each on 4 vCPUs (AMD EPYC).", "r²SCAN relaxation of the glass in our DFT code, 6 runs (125 atoms): 135 to 645 s each on 16 vCPUs (AMD EPYC, Intel Xeon).", "levels of the glass in our DFT code, once with HSE06 and twice with dielectric-dependent PBE0, 6 runs (125 atoms): 434 to 827 s each on 16 vCPUs (AMD EPYC).", "melt and quench of the insulator on the channel with PET-MAD, 10 runs (249 atoms): 562 to 6,340 s each on 16 vCPUs (AMD EPYC, Intel Xeon).", "r²SCAN relaxation of the stack in our DFT code, 10 runs (249 atoms): 176 to 608 s each on 16 vCPUs (AMD EPYC, Intel Xeon)."]}